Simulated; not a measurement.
{"series": "Reduction of Cr(VI) with 2 × L, at a net charge of −2, to Cr(III), with a proton for each electron", "what_changes": "the ligand L", "about": "These values are gathered from the members' own records, and the series may have further members that aren't given here. A pair of members is compared in the methods that have both. The methods disagree on it if two put it in opposite orders, each by more than any stated margin, and it's otherwise too close to tell if one is within that margin. Signs are counted likewise. A percentage is null where the mean size is within the margin. Agreement between methods doesn't show that they're right.", "quantities": [{"quantity": "standard potential against the hydrogen electrode, in V, with no outer waters", "methods_and_checks": ["Single points in def2-TZVPD and SMD water, with any CCSD(T) in a local approximation (DLPNO) and near its basis limit, on B3LYP-D4's structures and vibrations of the lowest forms that a learned potential proposed, at 25 °C. Each species' form was chosen by ωB97M-V, allowing for outer waters, and so needn't be its lowest without them, or in another method. Against 76 potentials that were measured, or follow from measured constants, ωB97M-V's values with no outer waters were 0.47 V off on average (83% of their mean size), with a mean error of +0.43. The other methods' average misses were: PBE0-D3(BJ) 0.36, r²SCAN-D4 0.27, LC-ωPBE-D3(BJ) 0.44, CCSD(T) 0.29 (on 12). Between like-charged cases that differ only in the ion or the ligand, the 104 changes were off by 29% of their measured mean size, and 99% of the 83 of 0.2 V or more had the right sign. Within one oxidation state, the 46 changes were off by 18% of their measured mean size, and 100% of the 35 of 0.2 V or more had the right sign. The check of ωB97M-V, whose marks were 0.3 V, 50% and 85%, was missed."], "members": [{"member": "chloride", "note": "[CrO₃Cl₂]²⁻ + H₂O + 3 H⁺ + 3 e⁻ ⇌ [CrCl₂(OH)₃(H₂O)]²⁻.", "ωB97M-V": 1.41, "PBE0-D3(BJ)": 1.23, "r²SCAN-D4": 0.71, "LC-ωPBE-D3(BJ)": 1.33}, {"member": "fluoride", "note": "[CrO₃F₂]²⁻ + H₂O + 3 H⁺ + 3 e⁻ ⇌ [CrF₂(OH)₃(H₂O)]²⁻.", "ωB97M-V": 1.43, "PBE0-D3(BJ)": 1.25, "r²SCAN-D4": 0.7, "LC-ωPBE-D3(BJ)": 1.34}], "agreement": {"margin": 0.05, "all methods": {"on_each_member's_sign": {"agree": 2, "disagree": 0}, "on_each_pair's_order": {"agree": 0, "disagree": 0, "too_close_to_tell": 1}}, "PBE0-D3(BJ) against ωB97M-V": {"on_each_member's_sign": {"agree": 2, "disagree": 0}, "on_each_pair's_order": {"agree": 0, "disagree": 0, "too_close_to_tell": 1}, "mean_difference": -0.18, "mean_absolute_difference_as_percent_of_the_mean_size": 12.7, "mean_absolute_difference_in_changes_between_members_as_percent_of_their_mean_size": null}, "r²SCAN-D4 against ωB97M-V": {"on_each_member's_sign": {"agree": 2, "disagree": 0}, "on_each_pair's_order": {"agree": 0, "disagree": 0, "too_close_to_tell": 1}, "mean_difference": -0.715, "mean_absolute_difference_as_percent_of_the_mean_size": 50.4, "mean_absolute_difference_in_changes_between_members_as_percent_of_their_mean_size": null}, "LC-ωPBE-D3(BJ) against ωB97M-V": {"on_each_member's_sign": {"agree": 2, "disagree": 0}, "on_each_pair's_order": {"agree": 0, "disagree": 0, "too_close_to_tell": 1}, "mean_difference": -0.085, "mean_absolute_difference_as_percent_of_the_mean_size": 6.0, "mean_absolute_difference_in_changes_between_members_as_percent_of_their_mean_size": null}}}]}